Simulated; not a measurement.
{"material": "amorphous SiO₂/largely crystalline HfO₂ with an oxide layer of 75% Ac and 25% Gd", "family": "dipole layers between amorphous silica and largely crystalline hafnia", "design": {"dopant": "Gd", "codopant": "Ac", "share": 75}, "added_cations_1e14_per_cm2": {"Ac": 5.44, "Gd": 1.81}, "method": "Learned potentials made this structure. NEP89 quenched the two films, and PET-MAD relaxed them, and then, with every mass set to 25 u, melted the middle of the stack at 5000 K, held it at 3200 K for 4.5 ps, cooled it to 1400 K in 9 ps and then to 100 K, and relaxed it. r²SCAN in VASP at 420 eV (PAW, Γ point, dipole correction) then relaxed it for up to 12 steps, towards 0.12 eV/Å. Atoms tagged 0 stayed where the potentials put them, and those tagged 2 moved as one body. A threshold shift is the vacuum step of a blank, which is the same stack with a layer of HfO₂, less this stack's. The learned potential is poor for open 4f shells, so it melted Y in place of Gd, and only the DFT relaxation tells the two apart. There Gd is trivalent, with its 4f electrons held in the core, so their levels are left out of the gap. Our DFT code has no PAW file of Eu, Gd or Yb with 4f in the core, so VASP calculated these cells. The undoped ones are our DFT code's.", "check_against_measurements": "This method missed its check: for six elements, differences between mean shifts were 0.32 V off, where 0.25 was allowed and predicting no change gives 0.44. That supports a large change's direction, and not its size. The other quantities are unchecked. No measured shift was compared for Ac. Measured with Gd alone, in other stacks: about −0.35 V from a cap of unknown dose, though +0.11 V without the gate's silicon overlayer (Caraveo-Frescas et al., Applied Physics Letters, 2012).", "limits": "There is no silicon channel, gate metal or fixed charge, and the layer was put at the interface by hand. The potentials have no explicit long-range electrostatics. PET-MAD's energies favour large dipoles more than r²SCAN's do, so it probably exaggerates differences between layers. The slab's free faces can set its gap. The melt's height is fixed by an assumed volume for each oxide, which the added thickness mostly repeats.", "note": "This is one small glass. Its step scatters from glass to glass by 0.6 to 1.2 V, depending on the layer, so only the mean of many is a prediction. A state's shares are of its weight inside VASP's PAW spheres, and another division would give other shares.", "zero_of_the_shifts": "The blank only adds HfO₂ to HfO₂, which should shift nothing, yet its vacuum step lies 0.26 ± 0.05 V from that of the stack with no layer, for an unknown cause. So the zero of these shifts is unsure by about that much, and those from the blank were mostly more negative than the measured ones.", "threshold_shift_of_all_cells_V": {"mean": -0.62, "standard_error": 0.065, "cells": 128, "mean_from_the_stack_with_no_layer": -0.355}, "r2SCAN": {"vacuum_step_hafnia_less_silica_eV": -1.751, "slab_gap_eV": 3.224, "highest_filled_state_shares": {"Si": 0.01, "O": 0.98, "Hf": 0.0, "Gd": 0.0, "Ac": 0.01}, "lowest_empty_state_shares": {"Si": 0.0, "O": 0.14, "Hf": 0.86, "Gd": 0.0, "Ac": 0.0}, "threshold_shift_V": -0.114, "largest_force_left_eV_per_angstrom": 0.234, "dopants": {"Ac": {"effective_coordination_number": 6.44, "oxygen_bond_angstrom": 2.572, "share_of_its_oxygens_on_Si": 0.45, "share_of_its_oxygens_on_Hf": 0.58}, "Gd": {"effective_coordination_number": 4.47, "oxygen_bond_angstrom": 2.239, "share_of_its_oxygens_on_Si": 0.44, "share_of_its_oxygens_on_Hf": 0.44}}, "Si_O_Si_bridges": 42, "oxygens_on_one_Si": 12, "O_O_bonds": 0}, "structure_from_the_learned_potentials": {"cell_angstrom": [10.5, 10.5, 30.0], "elements": "Si O O O O Si O Si O O O O O O O O Si O O O O Si Si O Si Si Si Si O O O O O O O O O Si O O O Si Si O O O Si O Si Si Si Si O O Si O O O O O O O Si Si O O Si Si O Si O O O O O O O Hf O O O O O O Hf Hf Hf Hf Hf Hf Hf O O Hf Hf Hf Hf Hf Hf Hf Hf Hf Hf O O O O O Hf O O O Hf O O Hf O O O O O O O O O O O O O Hf O O Hf O O O O O Hf O O O O O Gd Ac O Ac O O O Ac O O O O O O Ac Gd O Ac O Ac", "tags": "00000110011001011111111110001000100000011011111001110100100101001111111022111212111212111222212111111221221221112122111222122212221122221112211211111111111111111111", "positions_angstrom": [[9.438, 1.567, 7.52], [3.667, 6.087, 7.679], [10.252, 8.343, 5.899], [7.912, 2.169, 7.673], [0.241, 3.894, 8.801], [10.414, 9.15, 11.954], [8.894, 3.547, 13.932], [0.986, 3.529, 7.428], [6.335, 0.138, 7.434], [8.384, 4.606, 16.334], [6.086, 3.448, 11.534], [3.45, 8.221, 9.203], [4.907, 9.695, 5.542], [1.376, 2.298, 10.796], [9.073, 8.654, 8.399], [6.32, 4.549, 13.995], [6.9, 6.066, 13.61], [10.321, 1.422, 13.661], [1.323, 8.681, 12.59], [4.471, 2.663, 13.537], [1.842, 3.707, 12.948], [6.202, 7.28, 10.949], [0.719, 1.558, 15.012], [10.108, 8.075, 10.77], [9.666, 4.683, 9.757], [6.342, 1.71, 7.79], [2.511, 9.424, 8.612], [1.383, 8.343, 6.103], [9.351, 9.014, 13.168], [2.467, 2.821, 7.55], [5.47, 8.047, 7.483], [5.261, 2.635, 6.973], [0.136, 2.772, 15.909], [9.355, 0.16, 6.739], [1.267, 4.969, 6.754], [10.402, 2.577, 6.664], [9.43, 6.233, 9.139], [3.481, 10.419, 5.954], [10.253, 1.352, 8.914], [1.865, 10.373, 9.722], [5.348, 6.543, 9.717], [2.72, 5.62, 6.433], [5.292, 3.949, 12.816], [10.378, 4.513, 11.227], [6.37, 1.966, 9.483], [5.158, 8.171, 11.735], [1.412, 3.869, 11.329], [7.583, 8.795, 6.154], [6.082, 9.27, 6.619], [7.267, 2.783, 10.635], [2.961, 3.25, 14.01], [9.005, 7.697, 9.668], [2.229, 6.995, 5.669], [8.21, 2.032, 11.81], [9.071, 9.065, 6.81], [2.196, 9.582, 5.384], [7.843, 1.072, 14.348], [1.453, 8.596, 7.709], [3.56, 4.339, 5.766], [7.514, 7.918, 10.256], [3.37, 10.364, 7.595], [10.37, 0.125, 11.269], [4.518, 7.212, 8.492], [3.714, 2.834, 6.453], [0.755, 0.215, 15.944], [0.126, 5.492, 15.155], [8.773, 2.006, 13.388], [9.167, 4.838, 14.895], [3.13, 9.631, 15.934], [0.708, 0.961, 10.172], [8.224, 3.904, 9.903], [3.457, 1.497, 5.523], [0.161, 9.89, 22.589], [3.665, 2.117, 22.798], [3.332, 4.127, 15.322], [1.396, 7.059, 17.108], [6.836, 8.627, 18.832], [7.164, 0.644, 24.178], [5.432, 3.339, 20.912], [7.16, 9.89, 22.591], [3.521, 9.012, 18.784], [7.056, 3.499, 18.775], [6.728, 6.041, 18.468], [5.412, 7.051, 24.609], [7.106, 4.699, 20.391], [3.663, 0.643, 24.177], [4.438, 8.107, 15.411], [6.991, 9.956, 20.302], [2.284, 0.053, 17.467], [1.912, 8.482, 23.074], [8.913, 3.235, 23.094], [8.911, 4.609, 24.563], [1.914, 1.794, 24.613], [1.93, 7.616, 18.905], [5.412, 8.481, 23.074], [0.223, 9.948, 20.454], [1.067, 2.353, 19.614], [5.497, 2.073, 18.813], [5.278, 7.32, 19.1], [3.87, 4.604, 20.439], [3.653, 10.0, 20.556], [7.162, 5.901, 24.188], [3.662, 5.901, 24.188], [5.438, 5.924, 20.638], [8.912, 7.05, 24.609], [5.411, 9.855, 24.541], [8.569, 6.072, 20.415], [1.91, 4.609, 24.562], [5.413, 3.233, 23.094], [5.312, 8.667, 20.885], [7.264, 0.85, 18.929], [0.003, 3.976, 18.86], [0.162, 5.9, 24.187], [6.162, 7.182, 14.525], [3.66, 4.641, 22.609], [0.163, 0.644, 24.177], [5.204, 0.71, 20.358], [5.646, 9.743, 15.115], [4.188, 3.724, 18.63], [0.161, 4.642, 22.607], [5.412, 4.609, 24.562], [7.163, 4.643, 22.608], [1.9, 8.678, 20.934], [0.162, 2.119, 22.798], [8.915, 9.854, 24.542], [1.911, 7.05, 24.607], [2.059, 0.751, 20.402], [3.662, 7.365, 22.792], [0.161, 7.364, 22.79], [8.912, 8.48, 23.074], [8.872, 3.564, 21.007], [1.913, 3.762, 20.866], [1.914, 3.233, 23.094], [8.913, 1.793, 24.616], [7.162, 7.364, 22.791], [7.164, 2.119, 22.799], [4.696, 7.07, 17.092], [10.013, 1.149, 19.682], [10.24, 5.047, 20.606], [5.415, 1.794, 24.616], [1.913, 9.856, 24.542], [4.123, 0.948, 17.692], [8.904, 9.115, 20.691], [3.658, 9.889, 22.589], [4.756, 1.085, 15.532], [5.803, 4.754, 16.592], [4.223, 5.085, 12.679], [1.558, 4.598, 16.838], [0.382, 6.697, 19.666], [0.845, 9.427, 18.55], [1.747, 1.997, 17.861], [8.67, 2.257, 17.448], [2.36, 4.943, 10.67], [3.037, 7.309, 14.35], [8.428, 6.095, 14.114], [8.933, 8.527, 16.119], [6.831, 6.193, 12.009], [3.312, 6.252, 19.356], [3.04, 6.94, 11.827], [7.734, 9.322, 14.551], [6.114, 2.31, 16.718], [8.784, 7.323, 18.124], [2.349, 1.826, 14.667], [0.726, 8.166, 14.96]]}, "structure_after_r2SCAN": {"cell_angstrom": [10.5, 10.5, 30.0], "elements": "Si O O O O Si O Si O O O O O O O O Si O O O O Si Si O Si Si Si Si O O O O O O O O O Si O O O Si Si O O O Si O Si Si Si Si O O Si O O O O O O O Si Si O O Si Si O Si O O O O O O O Hf O O O O O O Hf Hf Hf Hf Hf Hf Hf O O Hf Hf Hf Hf Hf Hf Hf Hf Hf Hf O O O O O Hf O O O Hf O O Hf O O O O O O O O O O O O O Hf O O Hf O O O O O Hf O O O O O Gd Ac O Ac O O O Ac O O O O O O Ac Gd O Ac O Ac", "tags": "00000110011001011111111110001000100000011011111001110100100101001111111022111212111212111222212111111221221221112122111222122212221122221112211211111111111111111111", "positions_angstrom": [[9.438, 1.567, 7.52], [3.667, 6.087, 7.679], [10.252, 8.343, 5.899], [7.912, 2.169, 7.673], [0.241, 3.894, 8.801], [10.349, 9.211, 11.89], [8.773, 3.69, 13.699], [0.986, 3.529, 7.428], [6.335, 0.138, 7.434], [8.161, 4.644, 16.146], [5.98, 3.51, 11.423], [3.45, 8.221, 9.203], [4.907, 9.695, 5.542], [1.387, 2.328, 10.763], [9.073, 8.654, 8.399], [6.205, 4.538, 13.892], [6.738, 6.086, 13.568], [10.226, 1.558, 13.464], [1.252, 8.785, 12.55], [4.32, 2.686, 13.414], [1.702, 3.821, 12.877], [6.162, 7.328, 10.924], [0.547, 1.674, 14.863], [10.109, 8.092, 10.733], [9.614, 4.674, 9.715], [6.342, 1.71, 7.79], [2.511, 9.424, 8.612], [1.383, 8.343, 6.103], [9.227, 9.085, 13.044], [2.467, 2.821, 7.55], [5.47, 8.047, 7.483], [5.261, 2.635, 6.973], [-0.108, 2.86, 15.743], [9.355, 0.16, 6.739], [1.267, 4.969, 6.754], [10.402, 2.577, 6.664], [9.43, 6.233, 9.139], [3.481, 10.419, 5.954], [10.253, 1.352, 8.914], [1.874, 10.385, 9.719], [5.336, 6.548, 9.708], [2.72, 5.62, 6.433], [5.173, 3.966, 12.712], [10.276, 4.481, 11.193], [6.312, 1.958, 9.449], [5.147, 8.265, 11.695], [1.334, 3.915, 11.259], [7.583, 8.795, 6.154], [6.082, 9.27, 6.619], [7.179, 2.822, 10.57], [2.86, 3.391, 13.892], [8.992, 7.692, 9.659], [2.229, 6.995, 5.669], [8.072, 2.036, 11.732], [9.071, 9.065, 6.81], [2.196, 9.582, 5.384], [7.799, 1.23, 14.34], [1.453, 8.596, 7.709], [3.56, 4.339, 5.766], [7.506, 7.914, 10.246], [3.37, 10.364, 7.595], [10.319, 0.172, 11.204], [4.518, 7.212, 8.492], [3.714, 2.834, 6.453], [0.568, 0.296, 15.74], [-0.022, 5.541, 15.003], [8.674, 2.122, 13.279], [9.013, 4.911, 14.753], [2.916, 9.677, 15.83], [0.72, 0.987, 10.158], [8.154, 3.92, 9.823], [3.457, 1.497, 5.523], [-0.271, 10.087, 22.387], [3.234, 2.313, 22.595], [3.233, 4.234, 15.223], [0.992, 7.115, 17.056], [6.391, 8.806, 18.667], [6.732, 0.84, 23.976], [5.033, 3.506, 20.749], [6.728, 10.086, 22.389], [3.095, 9.151, 18.63], [6.651, 3.654, 18.572], [6.378, 6.198, 18.371], [4.98, 7.247, 24.407], [6.706, 4.865, 20.165], [3.232, 0.839, 23.974], [4.215, 8.175, 15.276], [6.569, 10.12, 20.119], [1.969, 0.119, 17.304], [1.48, 8.678, 22.872], [8.481, 3.431, 22.891], [8.479, 4.805, 24.36], [1.482, 1.99, 24.411], [1.53, 7.736, 18.806], [4.981, 8.677, 22.871], [-0.18, 10.101, 20.261], [0.683, 2.462, 19.451], [5.134, 2.207, 18.622], [4.899, 7.448, 18.941], [3.469, 4.742, 20.252], [3.252, 10.168, 20.37], [6.73, 6.097, 23.986], [3.23, 6.098, 23.985], [5.031, 6.058, 20.468], [8.48, 7.246, 24.406], [4.979, 10.052, 24.338], [8.193, 6.191, 20.221], [1.478, 4.805, 24.36], [4.982, 3.429, 22.892], [4.878, 8.828, 20.726], [6.882, 1.006, 18.788], [-0.317, 4.097, 18.685], [-0.27, 6.096, 23.984], [5.907, 7.089, 14.533], [3.228, 4.837, 22.406], [-0.269, 0.84, 23.974], [4.799, 0.859, 20.173], [5.397, 9.792, 14.87], [3.754, 3.837, 18.473], [-0.271, 4.838, 22.405], [4.98, 4.805, 24.36], [6.731, 4.839, 22.405], [1.504, 8.844, 20.776], [-0.269, 2.316, 22.596], [8.483, 10.05, 24.339], [1.479, 7.246, 24.405], [1.64, 0.89, 20.304], [3.231, 7.561, 22.59], [-0.27, 7.56, 22.588], [8.481, 8.676, 22.872], [8.449, 3.724, 20.833], [1.504, 3.898, 20.709], [1.482, 3.429, 22.891], [8.482, 1.989, 24.413], [6.73, 7.56, 22.588], [6.732, 2.315, 22.597], [4.354, 7.173, 16.98], [9.62, 1.288, 19.524], [9.854, 5.156, 20.393], [4.983, 1.99, 24.414], [1.482, 10.052, 24.34], [3.757, 1.064, 17.562], [8.487, 9.276, 20.516], [3.226, 10.086, 22.386], [4.43, 1.119, 15.364], [5.548, 4.881, 16.437], [4.059, 5.069, 12.625], [1.374, 4.641, 16.734], [-0.001, 6.865, 19.621], [0.445, 9.539, 18.396], [1.364, 2.027, 17.736], [8.314, 2.321, 17.178], [2.239, 5.012, 10.571], [2.843, 7.336, 14.248], [8.272, 6.21, 14.037], [8.668, 8.738, 15.993], [6.707, 6.21, 11.975], [2.917, 6.39, 19.224], [2.933, 7.02, 11.756], [7.529, 9.458, 14.359], [5.766, 2.381, 16.575], [8.454, 7.559, 18.036], [2.182, 1.982, 14.592], [0.488, 8.178, 14.85]]}, "run_times": ["melt and quench of 2 cells with the learned potential PET-MAD, 64 runs (164 atoms): 2,941 to 5,178 s each on 4 vCPUs (AMD EPYC, Intel Xeon).", "r²SCAN relaxation in VASP, 128 runs (164 atoms): 1,108 to 4,688 s each on 16 vCPUs (AMD EPYC, Intel Xeon).", "HSE06 single point in VASP, 4 runs (164 atoms): 1,620 to 2,258 s each on 16 vCPUs (AMD EPYC, Intel Xeon)."]}